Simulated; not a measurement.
{"formula": "H3O2", "space_group": "C2/c", "property": "spin–orbit splittings at the band edges", "method": {"name": "r²SCAN with spin–orbit coupling", "program": "dft", "known_error": "In our tests on 11 semiconductors with no atom heavier than tellurium, r²SCAN's split-off energies were typically 5% under the measured ones (in Carrier and Wei, arXiv:cond-mat/0403409), while its gaps are usually too narrow, and its spin splittings have had only one test against measurement (Sakano et al., arXiv:1205.3005)."}, "notes": ["The bands, and so the gap, were made self-consistent with spin–orbit coupling, with no atom moved.", "The crystal has an inversion, which with time reversal keeps every level twofold, so no band's spins are split.", "Coordinates of k are in the reciprocal axes of the conventional cell.", "The remaining notes are on the crystal's structure and ground state.", "In a crystal of molecules, the gap in r²SCAN+rVV10 was typically 35 to 45% narrower than by G₀W₀ in our tests."], "values": {"r²SCAN_gap_without_the_coupling_eV": 4.54, "r²SCAN_gap_with_the_coupling_eV": 4.54, "valence_top_at": "near k = (0, 0.5, 0)", "conduction_bottom_at": "near k = (0.47, 0.01, −0.49)", "valence_spin_splitting_meV": 0, "valence_spin_splitting_coefficient_α_eV_Å": 0, "conduction_spin_splitting_meV": 0, "conduction_spin_splitting_coefficient_α_eV_Å": 0}, "structure": {"cell": {"a": 8.556, "b": 9.246, "c": 4.324, "beta": 116.48}, "sites": [["H", "8f", 0.1069, 0.1365, 0.0758], ["H", "8f", 0.114, 0.3349, 0.6106], ["H", "8f", 0.185, 0.4735, 0.486], ["O", "8f", 0.0105, 0.1738, 0.5923], ["O", "8f", 0.1948, 0.4175, 0.6891]], "relaxed_in": "r²SCAN+rVV10", "starting_structure": "a calculated one from the Materials Cloud three-dimensional crystals database, as copied in the data set Massive Atomic Diversity"}, "ground_state": {"method": "r²SCAN+rVV10", "program": "dft", "energy_above_hull_meV_per_atom": 103, "magnetic_order": "none"}, "notes_on_the_results": {"notes": ["Without the coupling, neither edge is a threefold level that lies clear of the other bands, so no split-off energy is given."]}, "run_times": {"this_property": ["r²SCAN single point (20 atoms, 75 k-points): 7 s on 4 vCPUs (Intel Xeon).", "r²SCAN single point (20 atoms, 256 k-points): 6 s on 16 vCPUs (Intel Xeon).", "r²SCAN single point with band energies (20 atoms, 75 k-points, bands at 112 k-points): 8 s on 16 vCPUs (Intel Xeon).", "r²SCAN single point with band energies (20 atoms, 75 k-points, bands at 42 k-points): 9 s on 4 vCPUs (Intel Xeon).", "r²SCAN+SOC single point with band energies (20 atoms, 75 k-points, with a search for the band edges over many further k-points): 7 s on 16 vCPUs (Intel Xeon).", "Together these used 6.7 vCPU-minutes."]}}